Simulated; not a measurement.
{"formula": "NiCoF4", "space_group": "Cmmm", "property": "band gap and magnetic moments under pressure", "method": {"name": "r²SCAN+U (U = 2.4 eV on Ni and 2.3 eV on Co), from cells of slightly less and more volume with the shape and atoms relaxed, at 0 K", "program": "dft", "known_error": "In our tests of r²SCAN on nine mostly stiff crystals without moments, the gap's dE/d ln V was on average 1.0 eV from the measured one and its dE/dP 7 meV per GPa, though a soft crystal's error per GPa can be many times that, and those tests say nothing of a magnet's slopes."}, "notes": ["The remaining notes are on the crystal's structure and ground state.", "In our tests on five chlorides and bromides, the gap in r²SCAN with a U was up to 1.5 eV too narrow. We have tested no fluoride, whose gap may be several eV too narrow.", "r²SCAN+U can choose the wrong magnetic order, or give one to a crystal that really has none."], "caution": "Some of these results are doubtful; see the notes after them.", "values": {"gap_slope_with_pressure_meV_per_GPa": null, "gap_slope_with_log_volume_eV": null, "least_direct_gap_slope_with_log_volume_eV": 0.82, "log_moment_slope_with_log_volume": 0.06, "hydrostatic_bulk_modulus_GPa": 119}, "structure": {"cell": {"a": 6.607, "b": 6.631, "c": 3.127}, "sites": [["Ni", "2a", 0, 0, 0], ["Co", "2c", 0.5, 0, 0.5], ["F", "4g", 0.3013, 0, 0], ["F", "4j", 0, 0.1943, 0.5]], "relaxed_in": "r²SCAN+U (U = 2.4 eV on Ni and 2.3 eV on Co)", "starting_structure": "a calculated one from the Alexandria database"}, "ground_state": {"method": "r²SCAN+U", "program": "dft", "energy_above_hull_meV_per_atom": 1, "band_gap_eV": 3.84, "magnetic_order": "ferrimagnetic"}, "notes_on_the_results": {"notes": ["With 2% less and more volume (steps of 0.02 in ln V), and the shape and atoms relaxed, in the same magnetic order, the pressure changes by +2.50 and −2.27 GPa, which is a bulk modulus of 119 GPa. Each 1% of volume changes a by 0.38%, b by 0.42% and c by 0.20%.", "The r²SCAN+U gap changes by −33 meV when squeezed and by −3 meV when stretched. Those make no single slope, as the bottom of the conduction bands moves to another k-point when stretched. The squeezed side alone gives a dE/d ln V of 1.66 eV and the stretched side −0.14, and neither counts as a result.", "The least direct gap changes by −16 meV when squeezed and by +17 meV when stretched, so its dE/d ln V is 0.82 eV and its dE/dP is −6.9 meV per GPa.", "The integral of the spin density's size, which is 0.81 μB per atom, changes by −0.11% when squeezed and by +0.11% when stretched, so d ln m/d ln V is 0.06. The net moment doesn't change.", "A slope of under 1 eV in the volume is within the method's error, so even its sign is unsure."]}, "run_times": {"this_property": ["r²SCAN+U relaxation in a fixed cell, 6 runs (6 atoms, 512 k-points, spin-polarised): from 10 s (1 step) to 13 s (3 steps) on 16 vCPUs (AMD EPYC), summing to 67 s.", "r²SCAN+U single point with band energies, 3 runs (6 atoms, 512 k-points, spin-polarised): from 14 s (bands at 68 k-points) to 17 s (bands at 85 k-points) on 4 vCPUs (AMD EPYC), summing to 46 s.", "Together these used 21 vCPU-minutes."]}}